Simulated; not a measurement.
{"formula": "Sr2SiSe2S2", "space_group": "P2_1/m", "property": "spin–orbit splittings at the band edges", "method": {"name": "r²SCAN with spin–orbit coupling", "program": "dft", "known_error": "In our tests on 11 semiconductors with no atom heavier than tellurium, r²SCAN's split-off energies were typically 5% under the measured ones (in Carrier and Wei, arXiv:cond-mat/0403409), while its gaps are usually too narrow, and its spin splittings have had only one test against measurement (Sakano et al., arXiv:1205.3005)."}, "notes": ["The bands, and so the gap, were made self-consistent with spin–orbit coupling, with no atom moved.", "The crystal has an inversion, which with time reversal keeps every level twofold, so no band's spins are split.", "Coordinates of k are in the reciprocal axes of the conventional cell.", "The remaining notes are on the crystal's structure and ground state.", "The gap in r²SCAN+rVV10 is typically 20 to 30% too narrow, by our tests."], "values": {"r²SCAN_gap_without_the_coupling_eV": 3.02, "r²SCAN_gap_with_the_coupling_eV": 3.01, "valence_top_at": "zone-boundary point k = (0, 0, 0.5)", "conduction_bottom_at": "zone-boundary point k = (0.5, 0, 0)", "valence_spin_splitting_meV": 0, "valence_spin_splitting_coefficient_α_eV_Å": 0, "conduction_spin_splitting_meV": 0, "conduction_spin_splitting_coefficient_α_eV_Å": 0}, "structure": {"cell": {"a": 6.635, "b": 6.933, "c": 8.359, "beta": 108.62}, "sites": [["Sr", "2e", 0.2057, 0.25, 0.4212], ["Sr", "2e", 0.2829, 0.25, 0.9507], ["Si", "2e", 0.724, 0.25, 0.7961], ["Se", "4f", 0.5022, 0.0039, 0.2685], ["S", "2e", 0.8919, 0.25, 0.0586], ["S", "2e", 0.9197, 0.25, 0.6383]], "relaxed_in": "r²SCAN+rVV10", "starting_structure": "a calculated one, made by putting other elements into a structure from the Materials Project or the Crystallography Open Database and relaxing it with the learned potential PET-OMat"}, "ground_state": {"method": "r²SCAN+rVV10", "program": "dft", "energy_above_hull_meV_per_atom": 43, "magnetic_order": "none"}, "notes_on_the_results": {"notes": ["Without the coupling, neither edge is a threefold level that lies clear of the other bands, so no split-off energy is given.", "The remaining notes are on the crystal's structure and ground state.", "The crystal lies 43 meV per atom above another structure of this formula, one built by analogy with a form of Ba₂SiSe₂S₂, in space group P2_1/m too but with its atoms arranged differently."]}, "run_times": {"this_property": ["r²SCAN single point (14 atoms, 24 k-points): 6 s on 4 vCPUs (AMD EPYC).", "r²SCAN single point (14 atoms, 120 k-points): 8 s on 16 vCPUs (AMD EPYC).", "r²SCAN single point with band energies, 2 runs (14 atoms, 24 k-points): 10 s (bands at 47 k-points) and 14 s (bands at 86 k-points) on 16 vCPUs (AMD EPYC).", "r²SCAN single point with band energies, 2 runs (14 atoms, 24 k-points): 13 s (bands at 20 k-points) and 13 s (bands at 10 k-points) on 4 vCPUs (AMD EPYC).", "r²SCAN+SOC single point with band energies (14 atoms, 24 k-points, with a search for the band edges over many further k-points): 20 s on 16 vCPUs (AMD EPYC).", "Together these used 16 vCPU-minutes."]}}